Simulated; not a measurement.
{"material": "amorphous Ti₀.₆Pr₀.₄O₁.₈ on GaN", "family": "amorphous insulators on GaN and silicon carbide", "design": {"channel": "GaN", "host": "Ti", "guest": "Pr", "share": 0.4, "nitrogen": 0}, "what": "one cell of amorphous Ti₀.₆Pr₀.₄O₁.₈", "formula": "Pr14Ti21O63", "method": "Quenched from the melt with the learned potential PET-MAD, which also gave the vibrations, and relaxed with its cell in r²SCAN (our DFT code). The gap with vibrations is from one snapshot, so its difference from the gap at rest is noisy. A gap is at Γ. It passes over one filled level for every 20 anions, and up to as many empty ones that are spread over fewer than ten atoms. The optical permittivity is from r²SCAN in VASP.", "check_against_measurements": {"summary": "Barriers for holes were compared with 18 photoemission values from three groups, mostly of simple oxides on GaN. A change of insulator within one group's values was 0.63 eV off, against 1.03 eV for predicting no change, but among the metal oxides alone it was hardly better than predicting no change. Barriers for electrons failed the same check (1.6 eV off, no better than no change), and oxynitrides, the interface's own dipole and the other properties are unchecked.", "properties": {"barrier for holes": {"bar": "missed, with an error in a change of 0.63 eV, where 0.5 was allowed and predicting no change gives 1.03", "least_change_taken_as_resolved": "0.65 eV"}}, "failed": {"barrier for electrons": "an error in a change of 1.63 eV, against a bar of 0.50 and 1.60 for predicting no change"}}, "known_limit": "Against 12 measured cases on GaN and SiC, ten of this method's conduction edges were within about 0.8 eV, as often high as low. MgO's was about 3 eV too low, and that of an oxide of Al and Ti 1.5 eV too high. So a change in the barrier for electrons between insulators was no better than predicting none. Where our DFT code holds a lanthanide's 4f shell in the core, it uses pslibrary's PAW files with an added f projector. That projector was set by agreement with VASP, so a repeat in VASP isn't wholly independent.", "caveats": ["The learned potential treated Pr as La. DFT has Pr with its 4f shell in the core, so the edges leave out any 4f levels.", "By our own rule, a cell is partly crystallised if its cations' strongest Bragg peak is over half a perfect crystal's. Glassy ones have 0.15 to 0.4 of it, and some lie between.", "The hybrid's gaps of these glasses can miss those of real films by about 2 eV either way. Silica's is 9.9 eV against a measured 8.9 (Afanas'ev and Stesmans, 2000), and MgO's barriers on GaN are 2.3 eV for holes and 0.1 for electrons, against a measured 1.2 and 2.8 (Supardan and colleagues, 2019)."], "quench_ps": 13.8, "partly_crystallised": false, "density_g_cm3": 5.008, "optical_permittivity_zz": 4.478, "gap_ev": {"r2scan": 3.712, "hse06": 4.914, "dielectric_dependent_pbe0": 5.424, "dielectric_dependent_pbe0_with_vibrations": 5.186}, "cations": {"Pr": {"anions_around": 8.0, "median_bond_angstrom": 2.492}, "Ti": {"anions_around": 5.476, "median_bond_angstrom": 1.921}}, "largest_force_left_ev_angstrom": 0.049, "structure_from_learned_potential": {"lattice_angstrom": [[11.011, 0.0, 0.0], [0.0, 11.011, 0.0], [0.0, 0.0, 11.011]], "sites_fractional": [["O", 0.1481, 0.1496, 0.5029], ["O", 0.4041, 0.0611, 0.3092], ["O", 0.3593, 0.4802, 0.5424], ["O", 0.0214, 0.2736, 0.9466], ["Pr", 0.0527, 0.0406, 0.0626], ["Ti", 0.7338, 0.2062, 0.0248], ["O", 0.8636, 0.9351, 0.6267], ["Pr", 0.2535, 0.51, 0.74], ["Ti", 0.5139, 0.0396, 0.4428], ["O", 0.4824, 0.7023, 0.8045], ["O", 0.4525, 0.0191, 0.075], ["Pr", 0.357, 0.8728, 0.2082], ["O", 0.4809, 0.6609, 0.2601], ["O", 0.5114, 0.417, 0.3758], ["O", 0.9175, 0.5643, 0.0867], ["Pr", 0.7048, 0.5162, 0.0802], ["O", 0.8205, 0.3578, 0.0204], ["O", 0.9551, 0.7167, 0.6977], ["Pr", 0.5041, 0.243, 0.2259], ["Ti", 0.3531, 0.7935, 0.8926], ["O", 0.2322, 0.1621, 0.0624], ["O", 0.8694, 0.1352, 0.1176], ["Ti", 0.2499, 0.1175, 0.3762], ["O", 0.2729, 0.7418, 0.6726], ["Ti", 0.6494, 0.6623, 0.8138], ["Ti", 0.7903, 0.1359, 0.2819], ["Ti", 0.4148, 0.5643, 0.3991], ["O", 0.4067, 0.1993, 0.4902], ["Pr", 0.7452, 0.916, 0.0707], ["O", 0.9417, 0.8392, 0.1118], ["O", 0.3733, 0.95, 0.822], ["O", 0.8522, 0.4404, 0.469], ["O", 0.5316, 0.0196, 0.609], ["Pr", 0.9872, 0.0002, 0.4461], ["Ti", 0.4665, 0.3495, 0.542], ["Ti", 0.2061, 0.8226, 0.5468], ["Ti", 0.7208, 0.4098, 0.7165], ["O", 0.6392, 0.3791, 0.5669], ["Ti", 0.002, 0.9907, 0.7486], ["O", 0.6997, 0.7715, 0.2073], ["O", 0.2818, 0.5217, 0.3023], ["Ti", 0.0268, 0.2552, 0.7874], ["Ti", 0.9876, 0.407, 0.058], ["Pr", 0.0241, 0.7144, 0.9506], ["Ti", 0.2121, 0.3087, 0.1378], ["O", 0.9575, 0.9163, 0.8856], ["O", 0.7157, 0.5687, 0.302], ["O", 0.5887, 0.3115, 0.0251], ["O", 0.8851, 0.3764, 0.7238], ["O", 0.658, 0.117, 0.1514], ["O", 0.157, 0.4507, 0.0478], ["O", 0.7184, 0.3222, 0.2718], ["O", 0.0792, 0.5129, 0.5907], ["O", 0.8302, 0.9783, 0.2989], ["O", 0.1634, 0.3085, 0.7176], ["Ti", 0.1744, 0.6517, 0.3345], ["Pr", 0.0413, 0.3611, 0.42], ["O", 0.0842, 0.787, 0.4243], ["O", 0.6765, 0.809, 0.7121], ["Ti", 0.6167, 0.7236, 0.3442], ["O", 0.235, 0.2643, 0.3031], ["O", 0.9075, 0.1873, 0.3878], ["O", 0.0367, 0.5304, 0.8329], ["O", 0.3135, 0.9485, 0.5128], ["O", 0.107, 0.9325, 0.6331], ["O", 0.5422, 0.8751, 0.3941], ["O", 0.3655, 0.364, 0.129], ["O", 0.7795, 0.754, 0.4618], ["O", 0.1558, 0.0168, 0.2853], ["O", 0.7231, 0.7049, 0.949], ["O", 0.6417, 0.1238, 0.3967], ["O", 0.4296, 0.7645, 0.032], ["O", 0.7655, 0.5886, 0.6888], ["O", 0.73, 0.0788, 0.9192], ["O", 0.04, 0.5589, 0.3291], ["O", 0.6342, 0.4929, 0.8478], ["Pr", 0.4763, 0.8037, 0.6079], ["Ti", 0.343, 0.0522, 0.9696], ["O", 0.92, 0.138, 0.7144], ["O", 0.2361, 0.9185, 0.0105], ["O", 0.4055, 0.1874, 0.8802], ["O", 0.3082, 0.711, 0.4367], ["Pr", 0.2976, 0.1264, 0.6809], ["O", 0.6561, 0.2733, 0.7872], ["Ti", 0.4949, 0.3284, 0.873], ["Pr", 0.7079, 0.0745, 0.7126], ["Ti", 0.9575, 0.5424, 0.6913], ["Pr", 0.9011, 0.7119, 0.2812], ["O", 0.033, 0.3248, 0.1908], ["O", 0.235, 0.6757, 0.909], ["O", 0.5487, 0.6424, 0.4849], ["O", 0.396, 0.4535, 0.9003], ["Pr", 0.3344, 0.5684, 0.0825], ["O", 0.1923, 0.7194, 0.1875], ["O", 0.4327, 0.3252, 0.7007], ["Ti", 0.7097, 0.4296, 0.398], ["Ti", 0.8147, 0.7712, 0.6212], ["O", 0.1178, 0.0949, 0.8194]]}, "structure_after_r2scan": {"lattice_angstrom": [[11.096, 0.051, -0.193], [0.051, 10.758, -0.385], [-0.193, -0.385, 11.09]], "sites_fractional": [["O", 0.1494, 0.1609, 0.5054], ["O", 0.3999, 0.0622, 0.3132], ["O", 0.3625, 0.4845, 0.54], ["O", 0.9995, 0.2859, 0.9472], ["Pr", 0.0509, 0.0487, 0.081], ["Ti", 0.7357, 0.2036, 0.0463], ["O", 0.8685, 0.9246, 0.6282], ["Pr", 0.2556, 0.5107, 0.7323], ["Ti", 0.5107, 0.0388, 0.4494], ["O", 0.4889, 0.7001, 0.7917], ["O", 0.4337, 0.0391, 0.0797], ["Pr", 0.3495, 0.8804, 0.198], ["O", 0.4739, 0.6433, 0.2485], ["O", 0.5032, 0.4028, 0.3765], ["O", 0.916, 0.5788, 0.0855], ["Pr", 0.7038, 0.5421, 0.0712], ["O", 0.8164, 0.3601, 0.0602], ["O", 0.9581, 0.696, 0.5962], ["Pr", 0.5018, 0.2306, 0.2209], ["Ti", 0.3676, 0.7862, 0.8853], ["O", 0.2196, 0.1756, 0.0618], ["O", 0.867, 0.1294, 0.1435], ["Ti", 0.2503, 0.1294, 0.3784], ["O", 0.2754, 0.7322, 0.6634], ["Ti", 0.659, 0.6746, 0.8055], ["Ti", 0.7855, 0.1264, 0.3005], ["Ti", 0.41, 0.5523, 0.3892], ["O", 0.4011, 0.1941, 0.4986], ["Pr", 0.7561, 0.9127, 0.0769], ["O", 0.9501, 0.8494, 0.126], ["O", 0.3632, 0.9454, 0.825], ["O", 0.85, 0.4524, 0.4798], ["O", 0.5313, 0.0184, 0.6137], ["Pr", 0.9945, 0.0067, 0.4616], ["Ti", 0.4661, 0.3507, 0.5467], ["Ti", 0.2051, 0.8167, 0.5448], ["Ti", 0.7258, 0.4057, 0.7212], ["O", 0.6351, 0.3909, 0.5716], ["Ti", 0.0113, 0.9847, 0.7593], ["O", 0.6934, 0.7566, 0.1961], ["O", 0.274, 0.5126, 0.285], ["Ti", 0.0252, 0.258, 0.7914], ["Ti", 0.9812, 0.4113, 0.0728], ["Pr", 0.0535, 0.7165, 0.9822], ["Ti", 0.2166, 0.3268, 0.1471], ["O", 0.9741, 0.903, 0.8889], ["O", 0.712, 0.5584, 0.295], ["O", 0.5915, 0.3037, 0.0245], ["O", 0.8913, 0.3785, 0.725], ["O", 0.6582, 0.1031, 0.1568], ["O", 0.1501, 0.4593, 0.0546], ["O", 0.7127, 0.3059, 0.2951], ["O", 0.091, 0.4826, 0.5836], ["O", 0.8315, 0.9652, 0.3149], ["O", 0.166, 0.3092, 0.7406], ["Ti", 0.1718, 0.6517, 0.3172], ["Pr", 0.0356, 0.3599, 0.4107], ["O", 0.0877, 0.7984, 0.4074], ["O", 0.6743, 0.8183, 0.7075], ["Ti", 0.6094, 0.7184, 0.3332], ["O", 0.2386, 0.2736, 0.3096], ["O", 0.9042, 0.1887, 0.4039], ["O", 0.0377, 0.5772, 0.8044], ["O", 0.3122, 0.9416, 0.5231], ["O", 0.1105, 0.933, 0.6358], ["O", 0.5273, 0.8693, 0.3865], ["O", 0.3712, 0.3617, 0.1246], ["O", 0.7544, 0.7599, 0.4483], ["O", 0.1547, 0.0232, 0.2821], ["O", 0.7235, 0.7261, 0.9463], ["O", 0.6389, 0.1143, 0.4059], ["O", 0.4406, 0.769, 0.0294], ["O", 0.7734, 0.6014, 0.6901], ["O", 0.7407, 0.077, 0.9295], ["O", 0.0372, 0.5616, 0.32], ["O", 0.6543, 0.502, 0.849], ["Pr", 0.4733, 0.8002, 0.6006], ["Ti", 0.3234, 0.0576, 0.9692], ["O", 0.9243, 0.1302, 0.7174], ["O", 0.2268, 0.9208, 0.0169], ["O", 0.3973, 0.1871, 0.8795], ["O", 0.3036, 0.7029, 0.4294], ["Pr", 0.2972, 0.1268, 0.6839], ["O", 0.6574, 0.2691, 0.7772], ["Ti", 0.4971, 0.3204, 0.8727], ["Pr", 0.7146, 0.0537, 0.7227], ["Ti", 0.9612, 0.5411, 0.6634], ["Pr", 0.8959, 0.7221, 0.289], ["O", 0.0381, 0.3212, 0.1932], ["O", 0.2517, 0.6691, 0.9031], ["O", 0.5481, 0.6357, 0.4704], ["O", 0.4126, 0.4585, 0.9033], ["Pr", 0.3423, 0.5681, 0.0766], ["O", 0.1928, 0.7174, 0.1717], ["O", 0.4289, 0.3276, 0.7025], ["Ti", 0.705, 0.4353, 0.4056], ["Ti", 0.8086, 0.7619, 0.6023], ["O", 0.1223, 0.0964, 0.8304]]}, "run_times": ["r²SCAN and HSE06 on the channel's crystal in our DFT code (4 atoms): 11 s on 16 vCPUs (Intel Xeon).", "melt, quench and vibrations of the glass with PET-MAD, 6 runs (98 atoms): 2,115 to 2,864 s each on 4 vCPUs (AMD EPYC).", "r²SCAN relaxation of the glass in our DFT code, 6 runs (98 atoms): 189 to 895 s each on 16 vCPUs (AMD EPYC).", "levels of the glass in our DFT code, once with HSE06 and twice with dielectric-dependent PBE0, 6 runs (98 atoms): 251 to 770 s each on 16 vCPUs (AMD EPYC, Intel Xeon).", "melt and quench of the insulator on the channel with PET-MAD, 10 runs (275 atoms): 1,199 to 3,864 s each on 16 vCPUs (AMD EPYC).", "r²SCAN relaxation of the stack in our DFT code, 10 runs (365 atoms): 576 to 1,372 s each on 16 vCPUs (AMD EPYC, Intel Xeon)."]}